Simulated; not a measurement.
{"material": "PtSeS on SnS", "family": "stacked monolayers of unlike semiconductors", "design": {"first": "SnS", "second": "PtSeS"}, "what": "The band offsets of one monolayer on another. The barrier for an electron is the second sheet's conduction edge less the first's, and for a hole the first's valence edge less the second's. Where a sheet's two faces are of different elements, the one named last faces the other sheet. A polar sheet's free structure may be given either way up. No sheet's stability was tested. Structures are Cartesian, in Å.", "method": "Each free sheet is relaxed in r²SCAN+rVV10 within its structure type, after a rough relaxation in PBEsol. Its band edges against the vacuum are HSE06's, with r²SCAN's shift by spin–orbit coupling. A slightly strained common cell, relaxed in r²SCAN+rVV10, adds the dipole that joining makes. It stands for a twisted or incommensurate stack, on which the spacing and binding depend. The sheets' mixing of states and screening of each other are left out, as are excitons, and an alloy is one ordered cell. All is in VASP, without spin polarisation.", "check_against_measurements": {"summary": "No barrier for electrons was scored against a measurement in this family. Five between dichalcogenides of Mo, W or Pt were missed by 0.07 eV on average (Baranowski 2017, Li 2021, Catanzaro 2023, Zhao 2024, Zhang 2025). The one that was found for another sheet, from MoS₂ into BN, is converted from two measurements for holes that disagree (Xing 2020, Huberich 2026), and the calculation is 1.3 eV under their mean. The barrier for holes failed its check, mostly through doubtful measurements that it missed by up to 2.8 eV, as from WSe₂ into SnS₂ (Zribi 2019). It was 0.4 to 0.5 eV too small into BN from three dichalcogenides (Ulstrup 2019, Sushko 2020, Magorrian 2022), and 0.4 too large from MoSe₂ into PbI₂ (Xiao 2020). From WS₂ into GaS it is 0.97 eV, against 0.58 for stoichiometric GaS and 0.92 for a sulphur-poor film (Lu 2021). The least change below is a guess from those misses. No binding energy was checked.", "properties": {"barrier for electrons": {"bar": "unchecked", "least_change_taken_as_resolved": "0.6 eV"}}, "failed": {"barrier for holes": "an error in a change of 1.12 eV, against a bar of 0.35 and 1.07 for predicting no change, mostly through three doubtful measurements among nine"}}, "first": {"name": "SnS", "formula": "SnS", "structure_type": "puckered, like black phosphorus", "edges_against_the_facing_vacuum_eV": {"r2SCAN": {"valence": -4.925, "conduction": -3.03}, "HSE06": {"valence": -5.128, "conduction": -2.912}, "HSE06_with_spin_orbit_shift": {"valence": -5.123, "conduction": -2.997}}, "edges_in_this_cell's_zone": ["0.56 Å⁻¹ from Γ", "0.66 Å⁻¹ from Γ"], "gap_eV": 2.126, "least_direct_gap_eV": 2.324, "vacuum_rise_from_far_to_facing_side_eV": -0.0, "before_relaxing": {"symbols": ["Sn", "S", "Sn", "S"], "cell": [[4.026, 0.0, 0.0], [0.0, 4.4408, 0.0], [0.0, 0.0, 16.5864]], "positions": [[0.0, 0.177632, 9.5864], [2.013, 2.042768, 9.5864], [2.013, 2.398032, 7.0], [0.0, -0.177632, 7.0]]}, "relaxed": {"symbols": ["Sn", "S", "Sn", "S"], "cell": [[3.966142, 0.0, 0.0], [0.0, 4.347258, 0.0], [0.0, 0.0, 16.953471]], "positions": [[0.0, 0.215361, 9.953471], [1.983071, 1.958268, 9.53263], [1.983071, 2.38899, 7.0], [0.0, 4.131897, 7.420841]]}}, "second": {"name": "PtSeS", "formula": "PtSeS", "structure_type": "octahedra, like CdI₂", "edges_against_the_facing_vacuum_eV": {"r2SCAN": {"valence": -6.623, "conduction": -4.838}, "HSE06": {"valence": -6.923, "conduction": -4.655}, "HSE06_with_spin_orbit_shift": {"valence": -6.786, "conduction": -4.675}}, "edges_in_this_cell's_zone": ["Γ", "0.45 Å⁻¹ from Γ"], "gap_eV": 2.111, "least_direct_gap_eV": 2.29, "vacuum_rise_from_far_to_facing_side_eV": 0.744, "before_relaxing": {"symbols": ["S", "Pt", "Se"], "cell": [[3.4463, 0.0, 0.0], [-1.72315, 2.984583, 0.0], [0.0, 0.0, 16.970596]], "positions": [[-0.0, 1.989722, 7.0], [0.0, 0.0, 8.359818], [1.72315, 0.994861, 9.970596]]}, "relaxed": {"symbols": ["S", "Pt", "Se"], "cell": [[3.606292, 0.0, 0.0], [-1.803146, 3.12314, 0.0], [0.0, 0.0, 16.576884]], "positions": [[-0.0, 2.082093, 7.0], [-0.0, 0.0, 8.224162], [1.803146, 1.041047, 9.576884]]}}, "alignment": "type II, with electrons in PtSeS and holes in SnS, 0.99 eV apart", "barriers_from_first_into_second_eV": {"electron": -1.135, "hole": 1.12}, "stack": {"principal_strains": [[0.0009, -0.0109], [0.0113, -0.0009]], "spacing_A": 3.13, "rigid_binding_meV_per_A2": 20.96, "rise_of_second_sheet_by_the_dipole_eV": 0.543, "before_relaxing": {"symbols": ["Sn", "S", "Sn", "S", "Sn", "S", "Sn", "S", "Sn", "S", "Sn", "S", "Sn", "S", "Sn", "S", "Sn", "S", "Sn", "S", "Sn", "S", "Sn", "S", "Sn", "S", "Sn", "S", "Sn", "S", "Sn", "S", "S", "Pt", "Se", "S", "Pt", "Se", "S", "Pt", "Se", "S", "Pt", "Se", "S", "Pt", "Se", "S", "Pt", "Se", "S", "Pt", "Se", "S", "Pt", "Se", "S", "Pt", "Se", "S", "Pt", "Se", "S", "Pt", "Se", "S", "Pt", "Se"], "cell": [[9.548881, 0.0, 0.0], [-2.849256, 14.30063, 0.0], [0.0, 0.0, 23.409355]], "positions": [[1.282768, 12.424496, 9.953471], [2.023736, 9.920239, 9.53263], [2.413808, 9.743128, 7.0], [4.829682, 10.814028, 7.420841], [5.219755, 10.636917, 9.953471], [5.960723, 8.13266, 9.53263], [6.350796, 7.955549, 7.0], [-0.782211, 9.02645, 7.420841], [-0.392139, 8.849338, 9.953471], [0.348829, 6.345081, 9.53263], [0.738902, 6.16797, 7.0], [3.154776, 7.238871, 7.420841], [3.544849, 7.061759, 9.953471], [4.285817, 4.557503, 9.53263], [4.67589, 4.380391, 7.0], [7.091764, 5.451292, 7.420841], [7.481837, 5.274181, 9.953471], [8.222804, 2.769924, 9.53263], [8.612877, 2.592812, 7.0], [1.47987, 3.663713, 7.420841], [1.869943, 3.486602, 9.953471], [2.610911, 0.982345, 9.53263], [3.000983, 0.805234, 7.0], [5.416857, 1.876135, 7.420841], [5.80693, 1.699023, 9.953471], [3.698642, 13.495397, 9.53263], [4.088715, 13.318285, 7.0], [9.353845, 0.088556, 7.420841], [-2.65422, 14.212074, 9.953471], [-1.913252, 11.707818, 9.53263], [-1.523179, 11.530706, 7.0], [0.892695, 12.601607, 7.420841], [2.258713, 11.689952, 13.832471], [0.881142, 13.278911, 15.056633], [0.215886, 11.292712, 16.409355], [5.679111, 10.498233, 13.832471], [4.301541, 12.087192, 15.056633], [3.636284, 10.100993, 16.409355], [-0.449372, 9.306514, 13.832471], [-1.826942, 10.895473, 15.056633], [7.056683, 8.909274, 16.409355], [2.971027, 8.114795, 13.832471], [1.593456, 9.703753, 15.056633], [0.9282, 7.717555, 16.409355], [6.391425, 6.923076, 13.832471], [5.013855, 8.512034, 15.056633], [4.348598, 6.525835, 16.409355], [0.262942, 5.731356, 13.832471], [-1.114628, 7.320315, 15.056633], [7.768997, 5.334116, 16.409355], [3.683341, 4.539637, 13.832471], [2.30577, 6.128596, 15.056633], [1.640514, 4.142397, 16.409355], [7.103739, 3.347918, 13.832471], [5.726169, 4.936877, 15.056633], [5.060912, 2.950678, 16.409355], [0.975257, 2.156199, 13.832471], [-0.402314, 3.745158, 15.056633], [8.481311, 1.758959, 16.409355], [4.395655, 0.96448, 13.832471], [3.018084, 2.553438, 15.056633], [2.352828, 0.567239, 16.409355], [4.966797, 14.073391, 13.832471], [6.438483, 1.361719, 15.056633], [2.92397, 13.676151, 16.409355], [-1.161686, 12.881672, 13.832471], [0.31, 0.17, 15.056633], [6.344369, 12.484431, 16.409355]]}, "relaxed": {"symbols": ["Sn", "S", "Sn", "S", "Sn", "S", "Sn", "S", "Sn", "S", "Sn", "S", "Sn", "S", "Sn", "S", "Sn", "S", "Sn", "S", "Sn", "S", "Sn", "S", "Sn", "S", "Sn", "S", "Sn", "S", "Sn", "S", "S", "Pt", "Se", "S", "Pt", "Se", "S", "Pt", "Se", "S", "Pt", "Se", "S", "Pt", "Se", "S", "Pt", "Se", "S", "Pt", "Se", "S", "Pt", "Se", "S", "Pt", "Se", "S", "Pt", "Se", "S", "Pt", "Se", "S", "Pt", "Se"], "cell": [[9.548881, 0.0, 0.0], [-2.849256, 14.30063, 0.0], [0.0, 0.0, 22.686663]], "positions": [[1.264826, 12.43936, 9.981043], [2.024934, 9.892006, 9.595731], [2.39352, 9.762744, 7.027185], [4.82639, 10.796176, 7.344019], [5.168536, 10.670498, 9.91625], [5.968284, 8.128374, 9.580303], [6.33536, 7.973653, 7.017662], [-0.782407, 9.010737, 7.324285], [-0.424701, 8.862365, 9.886371], [0.372886, 6.319415, 9.545626], [0.733025, 6.178401, 7.0], [3.155941, 7.222732, 7.393889], [3.556645, 7.051139, 9.941464], [4.330212, 4.519303, 9.544979], [4.681904, 4.396949, 7.000642], [7.097264, 5.44205, 7.437097], [7.498762, 5.284035, 9.98868], [8.253585, 2.751367, 9.581317], [8.612443, 2.608339, 7.026497], [1.487557, 3.64649, 7.429521], [1.876759, 3.520621, 9.985132], [2.620282, 0.979766, 9.591451], [2.993904, 0.824377, 7.028185], [5.421594, 1.860568, 7.413171], [5.803573, 1.730511, 9.968813], [3.691883, 13.477326, 9.578745], [4.072685, 13.339211, 7.017619], [9.350186, 0.071916, 7.428867], [-2.650353, 14.219783, 9.985425], [-1.918599, 11.665468, 9.57895], [-1.537032, 11.558099, 7.016721], [0.890401, 12.586386, 7.413169], [2.258811, 11.686888, 13.093564], [0.885085, 13.27916, 14.306843], [0.228781, 11.308296, 15.686663], [5.694735, 10.493422, 13.109599], [4.30951, 12.090468, 14.303717], [3.6557, 10.109573, 15.665207], [-0.446161, 9.322211, 13.124591], [-1.820164, 10.905401, 14.334927], [7.0674, 8.903408, 15.656967], [2.956461, 8.132325, 13.098228], [1.598758, 9.711758, 14.334814], [0.937847, 7.708263, 15.651503], [6.37775, 6.924955, 13.080551], [5.015768, 8.508183, 14.314803], [4.355707, 6.511783, 15.644736], [0.253614, 5.732213, 13.073782], [-1.115536, 7.31381, 14.30329], [7.775562, 5.320902, 15.638786], [3.670586, 4.547029, 13.067415], [2.303626, 6.126667, 14.29454], [1.643043, 4.138532, 15.633619], [7.086876, 3.349862, 13.068291], [5.722052, 4.934771, 14.289651], [5.056709, 2.951552, 15.635317], [0.960542, 2.1449, 13.070661], [-0.406647, 3.745913, 14.28409], [8.482413, 1.764849, 15.640606], [4.386329, 0.955807, 13.07264], [3.012366, 2.555124, 14.28331], [2.368301, 0.5705, 15.640151], [4.964442, 14.078195, 13.082957], [6.433372, 1.361118, 14.295708], [2.940651, 13.670233, 15.644063], [-1.166147, 12.88547, 13.09569], [0.307865, 0.169716, 14.311116], [6.347869, 12.487686, 15.671531]]}}, "run_times": ["r²SCAN+rVV10 relaxation of a free sheet in VASP, on 8×8 k-points (4 atoms): 1,563 s on 16 vCPUs (AMD EPYC).", "r²SCAN and HSE06 bands of a free sheet in VASP, on 12×12 k-points (4 atoms): 526 s on 16 vCPUs (AMD EPYC).", "r²SCAN bands of a free sheet with spin–orbit coupling in VASP, on 36×36 k-points, 2 runs (3 to 4 atoms): 374 to 2,094 s each on 16 vCPUs (AMD EPYC, Intel Xeon).", "r²SCAN+rVV10 relaxation of a free sheet in VASP, on 9×9 k-points (3 atoms): 334 s on 16 vCPUs (Intel Xeon).", "r²SCAN and HSE06 bands of a free sheet in VASP, on 18×18 k-points (3 atoms): 274 s on 16 vCPUs (AMD EPYC).", "r²SCAN+rVV10 search for the stack's spacing in VASP, on 3×2 k-points (68 atoms): 4,092 s on 60 vCPUs (Intel Xeon).", "r²SCAN+rVV10 relaxation of the stack in VASP, on 3×2 k-points, 2 runs (68 atoms): 790 to 1,696 s each on 60 vCPUs (AMD EPYC, Intel Xeon).", "r²SCAN+rVV10 energy and dipole of the stack in VASP, on 3×2 k-points (68 atoms): 1,169 s on 60 vCPUs (AMD EPYC).", "r²SCAN+rVV10 energy and dipole of the stack's lower sheet in VASP, on 3×2 k-points (32 atoms): 356 s on 60 vCPUs (AMD EPYC).", "r²SCAN+rVV10 energy and dipole of the stack's upper sheet in VASP, on 3×2 k-points (36 atoms): 203 s on 60 vCPUs (Intel Xeon)."]}